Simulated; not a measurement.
{"formula": "YMgCrS4", "space_group": "Imma", "property": "lattice thermal conductivity", "of": {"temperature_K": 600}, "method": {"name": "the phonons' Boltzmann equation with three-phonon, four-phonon and isotope scattering but none by spins, and wave-like tunnelling between branches, on forces from r²SCAN", "program": "The DFT code, phono3py 4.13 and FourPhonon 1.3, with our own scripts for the force constants", "known_error": "In our test of r²SCAN near 300 K on 44 crystals that are bonded in three dimensions, it lay typically 13% above single crystals' measured values and 50% above polycrystals', and one in ten was off by a factor of 2. None of those was a metal or a magnet, or held hydrogen."}, "notes": ["The crystal is taken as perfectly ordered, and any mixing of its elements on one kind of site, as in a solid solution, would usually lower the conductivity, and greatly if their masses differ widely.", "The conductivity is a mean over directions, for the perfect lattice as it is at 0 K, whether or not that survives to this temperature.", "The force constants were fitted to the forces in 50 randomly displaced supercells, with Born charges found by perturbation theory with PBEsol+U, on the crystal as relaxed in that, with a U of 2.8 eV on Cr.", "The forces are those of the antiferromagnetic state that was calculated, at 0 K. Heat that the spins carry is left out, and so is their scattering of phonons. That scattering would lower the lattice's part, above all where the spins are disordered. In our test at 300 K, MnF₂, MnO and MnTe, and NiO and Fe₂O₃ with a U, came out at 0.7 to 1.4 times their measured conductivities, but Cr₂O₃ at 3.4 times.", "The strongest bonds set the cubic forces' share, which says little of a loosely held atom.", "The carriers' medians are weighted by the heat that each mode carries, and that of the free path needn't be the product of the other two. These medians follow whichever modes still carry the heat, so more scattering can raise them.", "Branches are counted from the lowest at each wavevector.", "The phonons' mesh has 630 wavevectors, and a listed mode's share of the heat is that of all its equivalent wavevectors together. The modes nearest Γ also stand for the longer waves that the mesh misses, so their shares, and those of the lowest frequencies, depend on the mesh.", "Tunnelling between branches is in the conductivity, and is left out of the shares of the heat and of the medians.", "An element's sites are numbered in the order in which the structure lists them.", "The heat capacity and the diffusivity too are the vibrations' alone.", "Wavevectors q are in the reciprocal axes of the conventional cell.", "The remaining notes are on the crystal's structure and ground state.", "r²SCAN can choose the wrong magnetic order, or give one to a crystal that really has none."], "caution": "The crystal's structure or ground state is in some doubt; see the notes after the results.", "values": {"conductivity_W_per_m_K": 4.1, "conductivity_by_axis_W_per_m_K": {"a": 4.3, "b": 4.3, "c": 3.7}, "isotopically_pure_conductivity_W_per_m_K": 4.1, "conductivity_in_100_nm_grains_W_per_m_K": 2.6, "conductivity_by_axis_within_one_100_nm_grain_W_per_m_K": {"a": 2.8, "b": 3.0, "c": 2.2}, "frequency_below_which_heat_is_carried_in_100_nm_grains_cm-1": {"50%": 59, "90%": 185}, "percent_of_heat_by_the_lowest_three_branches_in_100_nm_grains": 62, "lattice_thermal_diffusivity_mm2_per_s": 2.2, "isochoric_heat_capacity_MJ_per_m3_K": 1.86, "heat_carriers": {"median_free_path_nm": 52, "median_speed_km_per_s": 2.8, "median_lifetime_ps": 15, "percent_of_heat_capacity_that_carries_half_the_heat": 0.6}, "frequency_below_which_heat_is_carried_cm-1": {"50%": 47, "90%": 146}, "percent_of_heat_by_frequency_cm-1": {"0 to 25": 16, "25 to 50": 37, "50 to 75": 22, "75 to 100": 6, "100 to 125": 5, "125 to 150": 4, "150 to 175": 2, "175 to 200": 2, "200 to 225": 2, "over 225": 4}, "percent_of_heat_by_branch": {"1": 24, "2": 35, "3": 16, "4": 4, "5": 4, "6": 2, "7 to 42": 15}, "modes_that_carry_the_most_heat": [{"branch": 2, "at": "q = (1/9, 1/7, 1/5)", "equivalent_wavevectors": 8, "frequency_cm-1": 34, "speed_km_per_s": 3.3, "lifetime_ps": 41, "percent_of_heat": 2.9}, {"branch": 3, "at": "q = (1/9, 0, 0)", "equivalent_wavevectors": 2, "frequency_cm-1": 30, "speed_km_per_s": 5.8, "lifetime_ps": 50, "percent_of_heat": 2.8}, {"branch": 2, "at": "q = (0, 1/7, 0)", "equivalent_wavevectors": 2, "frequency_cm-1": 21, "speed_km_per_s": 3.2, "lifetime_ps": 110, "percent_of_heat": 2.7}, {"branch": 3, "at": "q = (1/9, 0, 1/5)", "equivalent_wavevectors": 4, "frequency_cm-1": 47, "speed_km_per_s": 5.8, "lifetime_ps": 21, "percent_of_heat": 2.6}, {"branch": 1, "at": "q = (0, 0, 1/5)", "equivalent_wavevectors": 2, "frequency_cm-1": 20, "speed_km_per_s": 3.0, "lifetime_ps": 120, "percent_of_heat": 2.5}, {"branch": 2, "at": "q = (1/9, 1/7, 0)", "equivalent_wavevectors": 4, "frequency_cm-1": 27, "speed_km_per_s": 3.5, "lifetime_ps": 54, "percent_of_heat": 2.4}, {"branch": 1, "at": "q = (1/9, 1/7, 0)", "equivalent_wavevectors": 4, "frequency_cm-1": 26, "speed_km_per_s": 3.1, "lifetime_ps": 64, "percent_of_heat": 2.3}, {"branch": 2, "at": "q = (1/9, 0, 0)", "equivalent_wavevectors": 2, "frequency_cm-1": 17, "speed_km_per_s": 3.3, "lifetime_ps": 120, "percent_of_heat": 2.2}], "heat_capacity_weighted_anharmonic_linewidth_percent_of_frequency": 2.4, "cubic_forces_at_classical_thermal_displacements_percent_of_harmonic": 26, "four_phonon_percent_of_heat_carrying_phonons_scattering": 14, "tunnelling_percent_of_conductivity": 8}, "structure": {"cell": {"a": 7.458, "b": 7.632, "c": 10.681}, "sites": [["Y", "4a", 0, 0, 0], ["Mg", "4e", 0, 0.25, 0.623], ["Cr", "4c", 0.25, 0.25, 0.25], ["S", "8h", 0, 0.0321, 0.2538], ["S", "8i", 0.2499, 0.25, 0.0209]], "relaxed_in": "r²SCAN", "starting_structure": "a calculated one from the Materials Project"}, "ground_state": {"method": "r²SCAN", "program": "dft", "energy_above_hull_meV_per_atom": 74, "magnetic_order": "antiferromagnetic"}, "notes_on_the_results": {"notes": ["The conductivity would be 16% higher without four-phonon scattering, and unchanged in the relaxation-time approximation.", "Our own correction for the longest sound waves, which phono3py's mesh samples poorly, gives 13% of the conductivity.", "The grains' walls are taken to scatter every phonon. The conductivity in grains includes 0.31 W/(m K) of tunnelling, which was calculated again with the walls' scattering added to the modes' widths. The values by axis within one grain include tunnelling.", "Tunnelling isn't calculated again for the mean values without four-phonon scattering and with one isotope of each element, but is held at 0.31 W/(m K).", "By the fitted force constants, the lowest optical mode at Γ is 69 cm⁻¹, with 69% of its kinetic energy on Y and 28% on S (25% on S2); and the lowest mode of the waves that double the cell, at the zone-boundary point q = (0, 0, 1), is 47 cm⁻¹, with 66% of its kinetic energy on Y and 33% on S (26% on S2). A mode can be low because its atoms are heavy, so these shares needn't show which atom is held most loosely.", "A separate calculation of its harmonic spectrum, by frozen waves, found no imaginary mode at its own wavevectors.", "The remaining notes are on the crystal's structure and ground state.", "Without a U, the gap in r²SCAN of a compound with moments on an open d shell can be several times too narrow."]}, "run_times": {"this_property": ["Drawing of randomly displaced supercells: 2 s on 4 vCPUs (Intel Xeon).", "r²SCAN single point, 54 runs (spin-polarised): from 35 s (84 atoms, 4 k-points) to 6.1 min (140 atoms, 2×2×2 k-mesh) on 16 vCPUs, summing to 76 min.", "PBEsol+U single point (28 atoms, 3×3×3 k-mesh, spin-polarised): 18 s on 4 vCPUs (Intel Xeon).", "PBEsol+U single point (28 atoms, 72 k-points, spin-polarised): 15 s on 16 vCPUs (Intel Xeon).", "PBEsol+U relaxation (28 atoms, 3×3×3 k-mesh, spin-polarised, 5 steps): 23 s on 16 vCPUs (Intel Xeon).", "PBEsol+U single point with band energies, 3 runs (28 atoms, 72 k-points, spin-polarised): from 22 s (bands at 43 k-points) to 46 s (bands at 8 k-points) on 16 vCPUs, summing to 92 s.", "PBEsol+U DFPT permittivity and Born charges with their ground state (28 atoms, 36 k-points, further k-points of its own for the field's response, spin-polarised): 3.2 min on 16 vCPUs (Intel Xeon).", "phono3py and FourPhonon, phonon Boltzmann transport with three-phonon scattering and randomly sampled four-phonon processes, after a fit of force constants to given forces (14 atoms, 630 three-phonon q-points): 3.8 min on 16 vCPUs (AMD EPYC).", "Together these used 23 vCPU-hours."]}}